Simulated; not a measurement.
{"formula": "Rb2TlTaS4", "space_group": "I-4", "property": "orbital make-up of the electronic states", "method": {"name": "r²SCAN+rVV10, with Löwdin's projections of the states", "program": "our DFT code", "known_error": "In our tests on 61 crystals, our DFT code and VASP agreed within 0.05 eV on a centre and 1 point on a share nine times in ten, but another choice of orbitals often changes a share by 10 to 60% of itself, and typically moves a centre by 0.1 eV, or by 0.3 for an early metal's d and 0.7 for a metal's p."}, "notes": ["Our DFT code projects the states on free atoms' orbitals, made orthogonal by Löwdin's method, and our own script averages over energy, so counts and shares are approximate.", "A shell's centre is the mean energy of the middle 80% of its filled states, over all its element's atoms, and its marks are the means around their 10% and 90% points. Its count includes its share of the bonds, so a formally empty shell has one too.", "Energies are from the valence-band top, and states are counted down to −17 eV. A shell may have gaps between its marks, so its centre is a mean and needn't be a level. Weight in a distant band can pull a mark far out, and the centre too.", "The shares of the highest filled and the lowest empty state are means over any states that are degenerate with them. Those within 0.3 eV can differ, since a flatter band nearby can outweigh that state.", "The rest of the states lies in shells that aren't named, such as most elements' outer s, or in no orbital, as between the atoms. Most metals' empty p shells aren't projected on, so their neighbours' counts and shares take in part of that weight.", "These states are calculated without spin–orbit coupling, which would split Rb 4p, Ta 5d and Tl 6p.", "The remaining notes are on the crystal's structure and ground state.", "The gap in r²SCAN+rVV10 is typically 20 to 30% too narrow, by our tests."], "values": {"filled_shells": {"Rb 4p": {"electrons_per_atom": 6.0, "centre_eV": -10.6, "lower_mark_eV": -10.9, "upper_mark_eV": -10.3}, "Tl 6s": {"electrons_per_atom": 1.9, "centre_eV": -4.3, "lower_mark_eV": -5.4, "upper_mark_eV": -0.4}, "Tl 6p": {"electrons_per_atom": 0.9, "centre_eV": null, "lower_mark_eV": null, "upper_mark_eV": -1.2}, "Ta 5d": {"electrons_per_atom": 3.6, "centre_eV": null, "lower_mark_eV": null, "upper_mark_eV": -1.8}, "S 3p": {"electrons_per_atom": 4.8, "centre_eV": -1.93, "lower_mark_eV": -3.3, "upper_mark_eV": -0.7}}, "shares_within_0.3_eV_of_the_valence_band_top_percent": {"S 3p": 73, "Tl 6s": 16, "Ta 5d": 5, "Tl 6p": 1, "the rest": 6}, "shares_within_0.3_eV_of_the_conduction_band_bottom_percent": {"Tl 6p": 45, "Ta 5d": 33, "S 3p": 6, "the rest": 16}, "shares_of_the_highest_filled_state_percent": {"S 3p": 72, "Tl 6s": 14, "the rest": 14}, "shares_of_the_lowest_empty_state_percent": {"Tl 6p": 48, "Ta 5d": 31, "S 3p": 2, "the rest": 18}}, "structure": {"cell": {"a": 8.03, "c": 8.273}, "sites": [["Rb", "2a", 0, 0, 0], ["Rb", "2c", 0, 0.5, 0.25], ["Tl", "2b", 0, 0, 0.5], ["Ta", "2d", 0, 0.5, 0.75], ["S", "8g", 0.1578, 0.3253, 0.5963]], "relaxed_in": "r²SCAN+rVV10", "starting_structure": "a calculated one from the Alexandria database"}, "ground_state": {"method": "r²SCAN+rVV10", "program": "our DFT code", "energy_above_hull_meV_per_atom": 89, "magnetic_order": "none"}, "notes_on_the_results": {"notes": ["Part of Tl 6p lies far down, among the s bands, which pull its lower mark down to −11.9 eV, and can pull its centre too, which comes out at −4.23 eV, so neither is given as a value.", "Part of Ta 5d lies far down, among the s bands, which pull its lower mark down to −8.8 eV, and can pull its centre too, which comes out at −2.86 eV, so neither is given as a value.", "The highest energy at which Rb 4p holds most of the states is −10.26 eV, and the next band begins 4.90 eV above that."]}, "run_times": {"this_property": ["Our DFT code, r²SCAN+rVV10 single point with density of states (8 atoms, 5×5×5 k-mesh, 10×10×10 k-mesh for the density of states): 35 s on 16 vCPUs (Intel Xeon)."]}}